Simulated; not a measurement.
{"formula": "NaZnP", "space_group": "P4/nmm", "property": "point defect", "of": {"defect": "Li on Zn's site"}, "method": {"name": "HSE06 supercell at one k-point, with the atoms held where r²SCAN left them after a search in PBEsol, and corrected for its size", "program": "VASP 6.6.1, with our DFT code for the band gap and the permittivities, and pydefect 0.10.1 for the correction"}, "notes": ["Charges from +1 to −1 were calculated, in a supercell of 48 atoms whose images lie 10.6 Å apart. There, at one mean-value k-point, away from Γ, VASP relaxed eight defect structures with PBEsol, and then, with r²SCAN, the best at each charge that the defect held. A relaxation stops, often at its first step in the second functional, once it is predicted to gain under 4 meV more in the first or 8 meV in the second, and that gain is counted. One that runs out of steps may have up to 50 meV left. The size correction (after Kumagai and Oba) uses a static permittivity of 10.8 to 18.2 by axis.", "Only the nearest neighbours are listed, so longer bonds may be left out.", "A shallow level's depth isn't the hybrid's own, since the model takes its mass and permittivity from the study in r²SCAN.", "The remaining notes are on the crystal's structure and ground state.", "A real form can lie above another if it is made at high pressure or temperature. DFT can also misrank two forms, as r²SCAN puts rutile above anatase, and hcp Co above bcc.", "The gap in r²SCAN is typically 20 to 30% too narrow, by our tests."], "caution": "Some of these results are doubtful; see the notes after them.", "values": {"host_band_gap_eV": 1.77, "stable_charges": [0, -1], "transition_levels": [{"charges": "0/-1", "above_valence_band_eV": 0.04, "below_conduction_band_eV": 1.73, "kind": "shallow acceptor"}]}, "structure": {"origin_choice": 2, "cell": {"a": 4.03, "c": 6.864}, "sites": [["Na", "2c", 0.25, 0.25, 0.3552], ["Zn", "2a", 0.75, 0.25, 0], ["P", "2c", 0.25, 0.25, 0.7886]], "relaxed_in": "r²SCAN", "starting_structure": "a calculated one from the Materials Project"}, "ground_state": {"method": "r²SCAN", "program": "our DFT code", "energy_above_hull_meV_per_atom": 21, "magnetic_order": "none"}, "notes_on_the_results": {"notes": ["VASP then ran HSE06 on two of the defect's structures and on the perfect cell, with the atoms held. Those are the states that were stable in r²SCAN or might become so, and the hybrid hasn't tested any other charge. The valence-band top is the perfect cell's highest level, moved by r²SCAN's step from its k-point to the true top, and the gap of 1.8 eV is HSE06's by our DFT code.", "As the Fermi level rises through the gap, the defect's charge goes from 0 to −1. (0/−1) is shallow: no deeper state of its hole was found, and a hydrogen-like model with a calculated band mass of 0.64 free-electron masses binds it by roughly 0.038 eV. No positive state was found to be stable in the gap.", "Counting from the valence-band top, the study from r²SCAN's energies, in the same gap, has (0/−1) shallow, about 0.038 eV from the valence-band top by a hydrogen-like model.", "At a charge of −1, it has 4 P at 2.53 Å and 4 Zn at 2.78 Å, where Zn had 4 P at 2.48 Å and 4 Zn at 2.85 Å.", "In HSE06 some of the charge is in a band at a charge of 0, so that state is left out.", "These further numbers aren't settled. A state at a charge of 0 isn't counted, since some of the charge is in a band. If it is counted, then by HSE06's own states, at 0 and −1, (0/−1) lies 0.27 eV inside the valence band. The energy of so spread a hole depends on the cell. At its one k-point, the perfect crystal's highest filled level lies 0.58 eV below the valence-band top, and the hole gains up to 0.15 eV by exchange with itself.", "The remaining notes are on the crystal's structure and ground state.", "The crystal lies 21 meV per atom above another structure of this formula, one built by analogy with a form of KZnP, in space group P6_3/mmc."], "on_the_method": {"known_error": "Only two deep acceptors' levels were checked, which were 0.06 and 0.13 eV deeper than measured."}}, "run_times": {"this_property": ["Our DFT code, r²SCAN single point (6 atoms, 96 k-points): 4 s on 4 vCPUs (AMD EPYC).", "Our DFT code, HSE06 single point with band energies (6 atoms, 128 k-points, bands at 3 k-points): 28 s on 16 vCPUs (AMD EPYC).", "Our DFT code, r²SCAN single point with band energies (6 atoms, 245 k-points, bands at 4 k-points): 4 s on 4 vCPUs (AMD EPYC).", "Our DFT code, r²SCAN DFPT Γ-point phonons, permittivity and Born charges with their ground state (6 atoms, 192 k-points, 1,352-point k-mesh for the density and further k-points of its own for the field's response): 36 s on 16 vCPUs (Intel Xeon).", "pydefect, finite-size charge corrections, 8 runs: 2 to 3 s each on 4 vCPUs, summing to 21 s.", "Its runs, timed or not, include those on the perfect crystal, and the semilocal search for the defect's structures."]}}